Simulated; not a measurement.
{"formula": "CrSe2", "space_group": "P6_3/mmc", "property": "effective masses", "method": {"name": "r²SCAN+rVV10 without spin–orbit coupling or phonons, as the bare bands' conductivity masses, averaged over each edge's carriers at 300 K", "program": "The DFT code and BoltzTraP2 26.3.1", "known_error": "We have no test on magnets, whose masses depend strongly on the functional."}, "notes": ["A carrier's mass is the harmonic mean over directions.", "The distance to the next band is the least at one k-point, among the states within 0.1 eV of the edge.", "The masses are averaged over magnetic domains.", "The moments are held in their order, which a real crystal may have lost at 300 K. Another order, even of nearly the same energy, can halve or double a heavy mass.", "The magnetic cell is 4 times as large as the crystal's primitive cell. That folds the bands, so the next band can be the same one, brought from another wavevector.", "The remaining notes are on the crystal's structure and ground state.", "Without a U, the gap in r²SCAN+rVV10 of a compound with moments on an open d shell can be several times too narrow.", "r²SCAN+rVV10 can choose the wrong magnetic order, or give one to a crystal that really has none."], "caution": "Some of these results are doubtful; see the notes after them.", "values": {"electron_mass_mₑ": 1.5, "electron_masses_by_direction_mₑ": {"in the ab plane": 1.1, "along c": 6.7}, "electron_density_of_states_mass_mₑ": 4.4, "effective_density_of_conduction_states_at_300_K_per_cm3": 2.3e+20, "distance_to_the_next_conduction_band_of_its_spin_eV": 0.0, "hole_mass_mₑ": 1.1, "hole_masses_by_direction_mₑ": {"in the ab plane": 1.6, "along c": 0.69}, "hole_density_of_states_mass_mₑ": 2.9, "effective_density_of_valence_states_at_300_K_per_cm3": 1.3e+20, "distance_to_the_next_valence_band_of_its_spin_eV": 0.0}, "structure": {"cell": {"a": 3.304, "c": 12.893}, "sites": [["Cr", "2b", 0, 0, 0.25], ["Se", "4f", "1/3", "2/3", 0.1284]], "relaxed_in": "r²SCAN+rVV10", "starting_structure": "a calculated one from the Alexandria database"}, "ground_state": {"method": "r²SCAN+rVV10", "program": "dft", "energy_above_hull_meV_per_atom": 153, "magnetic_order": "antiferromagnetic"}, "notes_on_the_results": {"notes": ["The real crystal may be a metal, without these band edges.", "The remaining notes are on the crystal's structure and ground state.", "Another structure of this formula, one from the Materials Project in space group P-3m1, lies 110 meV per atom below the crystal.", "A non-collinear magnetic order, of which none was calculated, is likely to be lower.", "In its magnetic order, a distortion strains the crystal by up to 0.8% and shifts atoms by up to 0.01 Å, which is averaged out in the structure that is given."]}, "run_times": {"this_property": ["r²SCAN+rVV10 single point with band energies, 7 runs (24 atoms, 320 k-points, spin-polarised): from 43 s (bands at 2 k-points) to 4.1 min (bands at 320 k-points) on 16 vCPUs (AMD EPYC), summing to 19 min.", "BoltzTraP2, band interpolation and Boltzmann transport (24 atoms, 20 bands, 670 irreducible k-points): 26 s on 4 vCPUs (AMD EPYC).", "Together these used 5.0 vCPU-hours."]}}